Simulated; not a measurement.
{"formula": "PtIn", "space_group": "C2/m", "property": "electric field gradients and quadrupole couplings", "method": {"name": "r²SCAN", "program": "dft", "known_error": "In our tests on 74 crystals, 83 quadrupole couplings of various elements lay typically 10% from the measured ones, and within 25% four times in five, though small ones can be far off."}, "notes": ["The gradients are for atoms at rest. Vzz is the tensor's principal value of largest size. A coupling is the size of eQVzz/h, for the isotope's tabulated quadrupole moment Q (Stone, IAEA, INDC(NDS)-0833, 2021). A site's number counts its element's sites in the structure's order.", "Spin–orbit coupling is left out, which can move the gradients at and beside Pt and In. In our tests it moved some heavy elements' by next to nothing, and Bi's in Bi₂Se₃ by over half.", "The remaining notes are on the crystal's structure and ground state.", "A real form can lie above another if it is made at high pressure or temperature. DFT can also misrank two forms, as r²SCAN puts rutile above anatase, and hcp Co above bcc."], "caution": "Some of these results are doubtful; see the notes after them.", "values": {"sites": {"Pt1": {"Vzz_1e21_V_per_m2": null}, "Pt2": {"Vzz_1e21_V_per_m2": null}, "Pt3": {"Vzz_1e21_V_per_m2": null}, "In1": {"Vzz_1e21_V_per_m2": 21.3, "asymmetry": 0.85, "Vzz_axis": "at 81° to its shortest bond (to Pt)", "isotope": "115In", "quadrupole_coupling_size_MHz": 398, "highest_NQR_line_MHz": 62.2}, "In2": {"Vzz_1e21_V_per_m2": -12.2, "asymmetry": 0.47, "Vzz_axis": "along c (towards a neighbouring Pt)", "isotope": "115In", "quadrupole_coupling_size_MHz": 228, "highest_NQR_line_MHz": 37.3}, "In3": {"Vzz_1e21_V_per_m2": -15.0, "asymmetry": 0.53, "Vzz_axis": "along b", "isotope": "115In", "quadrupole_coupling_size_MHz": 280, "highest_NQR_line_MHz": 45.6}}}, "structure": {"cell": {"a": 13.214, "b": 4.446, "c": 7.66, "beta": 123.1}, "sites": [["Pt", "2a", 0, 0, 0], ["Pt", "4i", 0.1088, 0, 0.4416], ["Pt", "4i", 0.2598, 0, 0.2617], ["In", "2d", 0, 0.5, 0.5], ["In", "4i", 0.1487, 0, 0.844], ["In", "4i", 0.3719, 0, 0.758]], "relaxed_in": "r²SCAN", "starting_structure": "a calculated one from the Materials Project"}, "ground_state": {"method": "r²SCAN", "program": "dft", "energy_above_hull_meV_per_atom": 54, "magnetic_order": "none"}, "notes_on_the_results": {"notes": ["In 10²¹ V/m², Vzz comes out as −13.8 (asymmetry 0.73) at Pt1, +11.3 (asymmetry 0.98) at Pt2 and −8.08 (asymmetry 0.78) at Pt3. That isn't given as a value, since it's what is left of large parts that cancel, on which our codes have disagreed.", "By Löwdin's projections, In1's p orbital along the axis of Vzz holds 0.55 electrons, and the two across it 0.80 each on average; In2's p orbital along the axis of Vzz holds 0.80 electrons, and the two across it 0.64 each on average; In3's p orbital along the axis of Vzz holds 0.84 electrons, and the two across it 0.64 each on average. These counts move charge from anions to cations, so they compare only between sites with like neighbours, and to about 0.03 electron. They can explain a change of tens of percent in a gradient, but no smaller one.", "Where the asymmetry is near 1, Vzz's sign and axis say little.", "The remaining notes are on the crystal's structure and ground state.", "The crystal lies 54 meV per atom above another structure of this formula, one from OQMD in space group P6_3/mmc."]}, "run_times": {"this_property": ["r²SCAN single point with electric field gradients, 2 runs (10 atoms): 26 s (2,268 k-points) and 33 s (980 k-points) on 16 vCPUs.", "r²SCAN single point (10 atoms, 540 k-points): 10 s on 16 vCPUs (AMD EPYC).", "Together these used 18 vCPU-minutes."]}}